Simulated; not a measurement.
{"formula": "SiP2O7", "space_group": "P2_1/c", "property": "phonon spectrum", "method": {"name": "harmonic phonons by finite displacements in r²SCAN", "program": "The DFT code for the forces and phonopy 4.13 for the interpolation, with our own scripts for the force constants and sums", "known_error": "In our tests of r²SCAN on insulators without moments, the highest optical frequency at Γ, without any longitudinal shift, was typically 1.3% from the measured one (91 crystals) and the entropy at 298 K 1.2% (62), with nine in ten within about 6 and 4%, but one soft polar mode was 30% too low."}, "notes": ["The force constants are from frozen waves at 8 distinct wavevectors, on a superlattice that is at least 9 Å across.", "The LO–TO splitting is from Born charges and ε∞ found by perturbation theory with r²SCAN.", "The optical frequencies at Γ are without the shift of the longitudinal modes.", "On a superlattice under 10 Å across the displacements may be off by 5% or more, since it has few of the long waves on which they rest.", "The sums over the modes are given whether or not the crystal survives to each temperature, and leave out anharmonicity and thermal expansion.", "An instability between the calculated wavevectors could be missed, as could a weak one to a uniform strain.", "The Debye temperature is that of a Debye spectrum with the same mean frequency, and can lie far from the usual one, which rests on the sound waves.", "The dispersion's lines are in the reciprocal axes of the conventional cell, and run from Γ up to the wave that doubles the primitive cell. A point with * is interpolated, which is least sure for the lowest branches, and can make a real mode imaginary. At ζ = 0 the longitudinal modes have their shift for that direction. On a superlattice under 10 Å across, a low mode with * can be off by half or more, as one was in our test of HfVGe. Only the lowest and the highest modes are listed, and … stands for the rest.", "Wavevectors q are in the reciprocal axes of the conventional cell.", "The remaining notes are on the crystal's structure and ground state.", "The gap in r²SCAN is typically 20 to 30% too narrow, by our tests."], "values": {"has_imaginary_modes": false, "highest_frequency_cm-1": 1324, "optical_frequencies_at_gamma_cm-1": [101, 102, 104, 112, 120, 127, 152, 159, 169, 172, 183, 186, 190, 196, 207, 210, 212, 231, 231, 259, 261, 265, 297, 302, 314, 320, 320, 329, 329, 345, 350, 362, 363, 370, 377, 378, 391, 394, 398, 409, 414, 423, 424, 427, 428, 429, 434, 438, 442, 443, 447, 456, 470, 471, 474, 476, 481, 488, 490, 492, 502, 503, 507, 510, 510, 567, 571, 573, 582, 585, 586, 588, 614, 622, 630, 650, 666, 669, 673, 675, 692, 703, 703, 714, 718, 731, 757, 760, 766, 1013, 1015, 1020, 1022, 1094, 1097, 1098, 1099, 1112, 1119, 1123, 1125, 1132, 1134, 1143, 1155, 1160, 1170, 1171, 1172, 1181, 1183, 1183, 1199, 1209, 1302, 1307, 1313], "highest_longitudinal_frequency_at_gamma_cm-1": 1318, "frequencies_at_zone_boundary_cm-1": {"q = (0, 0, 1/2)": [56, 56, 60, 60, 91, 91, 120, 120, 138, 138, 152, 152, 176, 176, 197, 197, 207, 207, 211, 211, 231, 231, 254, 254, 293, 293, 302, 302, 325, 325, 328, 328, 350, 350, 358, 358, 369, 369, 385, 385, 396, 396, 412, 412, 424, 424, 428, 428, 435, 435, 442, 442, 449, 449, 463, 463, 469, 469, 484, 484, 489, 489, 499, 499, 504, 504, 546, 546, 567, 567, 577, 577, 586, 586, 616, 616, 633, 633, 643, 643, 684, 684, 690, 690, 702, 702, 716, 716, 749, 749, 764, 764, 1016, 1016, 1029, 1029, 1096, 1096, 1099, 1099, 1116, 1116, 1125, 1125, 1136, 1136, 1144, 1144, 1169, 1169, 1172, 1172, 1181, 1181, 1205, 1205, 1300, 1300, 1314, 1314], "q = (0, 1/2, 1/2)": [83, 83, 96, 96, 117, 117, 146, 146, 149, 149, 172, 172, 175, 175, 196, 196, 207, 207, 224, 224, 235, 235, 250, 250, 282, 282, 287, 287, 311, 311, 332, 332, 348, 348, 353, 353, 371, 371, 373, 373, 378, 378, 389, 389, 391, 391, 421, 421, 429, 429, 439, 439, 455, 455, 458, 458, 474, 474, 488, 488, 498, 498, 507, 507, 522, 522, 554, 554, 586, 586, 601, 601, 608, 608, 620, 620, 632, 632, 650, 650, 675, 675, 677, 677, 693, 693, 700, 700, 758, 758, 764, 764, 1004, 1004, 1059, 1059, 1098, 1098, 1100, 1100, 1125, 1125, 1132, 1132, 1143, 1143, 1145, 1145, 1167, 1167, 1169, 1169, 1185, 1185, 1202, 1202, 1276, 1276, 1308, 1308], "q = (1/2, 1/2, 0)": [83, 83, 104, 104, 117, 117, 171, 171, 186, 186, 204, 204, 222, 222, 243, 243, 247, 247, 255, 255, 287, 287, 290, 290, 296, 296, 308, 308, 316, 316, 330, 330, 338, 338, 352, 352, 360, 360, 371, 371, 381, 381, 398, 398, 402, 402, 408, 408, 414, 414, 417, 417, 451, 451, 460, 460, 464, 464, 479, 479, 483, 483, 491, 491, 497, 497, 512, 512, 564, 564, 572, 572, 598, 598, 615, 615, 630, 630, 641, 641, 677, 677, 690, 690, 720, 720, 725, 725, 748, 748, 750, 750, 1006, 1006, 1012, 1012, 1106, 1106, 1119, 1119, 1127, 1127, 1135, 1135, 1144, 1144, 1151, 1151, 1165, 1165, 1179, 1179, 1182, 1182, 1187, 1187, 1305, 1305, 1309, 1309], "q = (0, 1/2, 0)": [89, 89, 99, 99, 111, 111, 137, 137, 157, 157, 175, 175, 177, 177, 192, 192, 202, 202, 220, 220, 235, 235, 260, 260, 275, 275, 297, 297, 311, 311, 330, 330, 340, 340, 358, 358, 367, 367, 375, 375, 380, 380, 388, 388, 398, 398, 414, 414, 426, 426, 441, 441, 457, 457, 466, 466, 470, 470, 488, 488, 495, 495, 510, 510, 524, 524, 555, 555, 582, 582, 603, 603, 606, 606, 612, 612, 644, 644, 653, 653, 662, 662, 682, 682, 690, 690, 705, 705, 757, 757, 764, 764, 1002, 1002, 1065, 1065, 1098, 1098, 1101, 1101, 1124, 1124, 1132, 1132, 1142, 1142, 1146, 1146, 1157, 1157, 1177, 1177, 1185, 1185, 1203, 1203, 1276, 1276, 1308, 1308], "q = (1/2, 1/2, 1/2)": [90, 90, 102, 102, 127, 127, 157, 157, 186, 186, 201, 201, 222, 222, 237, 237, 252, 252, 256, 256, 287, 287, 298, 298, 299, 299, 308, 308, 324, 324, 326, 326, 340, 340, 343, 343, 364, 364, 368, 368, 380, 380, 394, 394, 403, 403, 406, 406, 415, 415, 427, 427, 450, 450, 453, 453, 465, 465, 479, 479, 486, 486, 487, 487, 502, 502, 510, 510, 562, 562, 571, 571, 608, 608, 611, 611, 629, 629, 635, 635, 685, 685, 687, 687, 719, 719, 725, 725, 749, 749, 750, 750, 1008, 1008, 1010, 1010, 1108, 1108, 1118, 1118, 1129, 1129, 1132, 1132, 1144, 1144, 1150, 1150, 1169, 1169, 1180, 1180, 1183, 1183, 1184, 1184, 1307, 1307, 1307, 1307], "q = (1/2, 0, 1/2)": [109, 109, 146, 146, 165, 165, 169, 169, 184, 184, 197, 197, 212, 212, 222, 222, 251, 251, 257, 257, 273, 273, 281, 281, 297, 297, 306, 306, 309, 309, 333, 333, 344, 344, 354, 354, 368, 368, 372, 372, 382, 382, 398, 398, 400, 400, 420, 420, 428, 428, 433, 433, 447, 447, 451, 451, 458, 458, 464, 464, 476, 476, 486, 486, 516, 516, 519, 519, 543, 543, 559, 559, 626, 626, 634, 634, 643, 643, 650, 650, 672, 672, 677, 677, 703, 703, 710, 710, 772, 772, 776, 776, 986, 986, 989, 989, 1102, 1102, 1115, 1115, 1126, 1126, 1134, 1134, 1143, 1143, 1156, 1156, 1165, 1165, 1174, 1174, 1181, 1181, 1188, 1188, 1311, 1311, 1322, 1322], "q = (1/2, 0, 0)": [112, 118, 127, 151, 167, 168, 170, 175, 179, 186, 189, 196, 211, 216, 226, 231, 235, 240, 266, 269, 269, 270, 277, 282, 288, 300, 301, 310, 314, 319, 330, 330, 335, 352, 354, 363, 368, 370, 370, 379, 382, 382, 387, 398, 398, 403, 405, 423, 426, 431, 435, 443, 446, 447, 448, 449, 461, 462, 465, 474, 474, 475, 485, 493, 508, 509, 512, 516, 527, 527, 575, 592, 615, 616, 632, 638, 643, 646, 651, 655, 671, 675, 676, 677, 696, 701, 711, 714, 771, 773, 773, 779, 984, 988, 988, 989, 1098, 1104, 1110, 1119, 1124, 1125, 1135, 1139, 1145, 1145, 1153, 1160, 1161, 1167, 1173, 1174, 1177, 1186, 1186, 1188, 1309, 1312, 1320, 1324]}, "dispersion_cm-1": {"(ζ, 0, 0)": {"ζ = 0": [0, 0, 0, 101, 102, 104, 112, 120, 127, 152, 159, 169, 172, 183, 186, 190, 196, "…", 1209, 1298, 1302, 1313, 1318], "ζ = 1/4*": [79, 83, 88, 130, 134, 140, 147, 152, 153, 168, 169, 184, 207, 210, 215, "…", 1198, 1303, 1306, 1319, 1320], "ζ = 1/2": [112, 118, 127, 151, 167, 168, 170, 175, 179, 186, 189, 195, 211, 216, 226, "…", 1188, 1309, 1312, 1320, 1324]}, "(0, ζ, 0)": {"ζ = 0": [0, 0, 0, 101, 102, 104, 112, 120, 127, 152, 159, 169, 173, 183, 186, 191, 196, "…", 1209, 1265, 1302, 1307, 1314], "ζ = 1/4*": [55, 68, 76, 96, 105, 111, 117, 136, 142, 153, 158, 165, 179, 180, 191, "…", 1207, 1267, 1292, 1308, 1310], "ζ = 1/2": [89, 89, 99, 99, 111, 111, 137, 137, 157, 157, 175, 175, 177, 177, 192, 192, 202, 202, 220, 220, 235, 235, 260, 260, 275, 275, 297, 297, 311, 311, "…", 1177, 1177, 1185, 1185, 1203, 1203, 1276, 1276, 1308, 1308]}, "(0, 0, ζ)": {"ζ = 0": [0, 0, 0, 101, 102, 104, 112, 120, 127, 152, 159, 169, 172, 183, 186, 190, 196, "…", 1209, 1299, 1302, 1313, 1315], "ζ = 1/4*": [28, 31, 45, 81, 89, 115, 115, 126, 131, 137, 151, 165, 170, 185, 192, "…", 1208, 1300, 1301, 1314, 1315], "ζ = 1/2": [56, 56, 60, 60, 91, 91, 120, 120, 138, 138, 152, 152, 176, 176, 197, 197, 207, 207, 211, 211, 231, 231, 254, 254, 293, 293, 302, 302, 325, 325, "…", 1172, 1172, 1181, 1181, 1205, 1205, 1300, 1300, 1314, 1314]}}, "density_of_states": {"bin_width_cm-1": 100, "percent_of_modes": [2, 9, 11, 14, 16, 8, 10, 6, 0, 1, 3, 16, 1, 2]}, "mean_frequency_cm-1": 588, "mean_frequency_by_element_cm-1": {"Si": 504, "P": 675, "O": 576}, "debye_temperature_of_the_mean_frequency_K": 1129, "widest_gap_cm-1": 205, "branch_groups": [{"branches": 92, "range_cm-1": [0, 779], "kinetic_energy_percent": {"O": 69, "P": 18, "Si": 13}}, {"branches": 4, "range_cm-1": [984, 1084], "kinetic_energy_percent": {"O": 78, "P": 21}}, {"branches": 20, "range_cm-1": [1094, 1209], "kinetic_energy_percent": {"O": 73, "P": 26}}, {"branches": 4, "range_cm-1": [1265, 1324], "kinetic_energy_percent": {"O": 67, "P": 33}}], "zero_point_energy_meV_per_atom": 109.4, "vibrational_free_energy_meV_per_atom": {"50 K": 109, "100 K": 109, "200 K": 104, "298 K": 95, "600 K": 39, "1000 K": -85}, "vibrational_entropy_J_per_K_mol_atoms": {"50 K": 0.4, "100 K": 2.0, "200 K": 6.7, "298 K": 11.5, "600 K": 23.9, "1000 K": 35.1}, "isochoric_heat_capacity_J_per_K_mol_atoms": {"50 K": 1.0, "100 K": 4.0, "200 K": 10.1, "298 K": 14.3, "600 K": 20.6, "1000 K": 23.1}, "isochoric_specific_heat_at_298_K_J_per_g_K": 0.707, "mean_on_site_force_constant_N_per_m": {"Si": 486, "P": 1081, "O": 434}, "rms_displacement_along_one_axis_at_298_K_Å": {"Si": 0.059, "P": 0.056, "O": 0.08}, "rms_displacement_along_one_axis_at_0_K_Å": {"Si": 0.04, "P": 0.036, "O": 0.054}, "rms_displacement_by_axis_at_298_K_Å": {"Si": {"a": 0.056, "b": 0.062, "c": 0.058}, "P": {"a": 0.056, "b": 0.055, "c": 0.057}, "O": {"a": 0.08, "b": 0.082, "c": 0.079}}}, "measured": ["Measured on SiP2O7 (cubic, Pa-3): highest zone-centre phonon 1234 cm⁻¹ (polycrystal, Ag mode, Raman spectroscopy)."], "structure": {"cell": {"a": 4.743, "b": 6.336, "c": 14.761, "beta": 90.08}, "sites": [["Si", "4e", 0.2501, 0.0827, 0.1352], ["P", "4e", 0.2544, 0.1912, 0.9274], ["P", "4e", 0.2616, 0.6057, 0.8316], ["O", "4e", 0.048, 0.7415, 0.3685], ["O", "4e", 0.0506, 0.634, 0.5913], ["O", "4e", 0.1631, 0.0071, 0.2472], ["O", "4e", 0.2879, 0.0634, 0.4107], ["O", "4e", 0.339, 0.1678, 0.0253], ["O", "4e", 0.4509, 0.2049, 0.6796], ["O", "4e", 0.4552, 0.0821, 0.863]], "relaxed_in": "r²SCAN", "starting_structure": "a measured one from the Crystallography Open Database"}, "ground_state": {"method": "r²SCAN", "program": "dft", "energy_above_hull_meV_per_atom": 0, "magnetic_order": "none"}, "notes_on_the_results": {"notes": ["The zone's boundary is listed only where a wave doubles the cell. The softest mode there has 56% of its kinetic energy on O, 30% on P and 14% on Si, and moves the atoms mostly along a."]}, "run_times": {"this_property": ["r²SCAN single point, 271 runs: from 9 s (40 atoms, 32 k-points) to 30 s (80 atoms, 16 k-points) on 16 vCPUs (AMD EPYC), summing to 86 min.", "r²SCAN DFPT permittivity and Born charges with their ground state (40 atoms, 24 k-points, further k-points of its own for the field's response): 24 s on 16 vCPUs (AMD EPYC).", "phonopy, phonon spectrum and thermal properties from given force constants (40 atoms): 15 s on 4 vCPUs (AMD EPYC).", "phonopy, phonon density of states from given force constants (40 atoms): 6 s on 4 vCPUs (AMD EPYC).", "phonopy, phonon dispersion from given force constants (40 atoms): 2 s on 4 vCPUs (AMD EPYC).", "Together these used 23 vCPU-hours."]}}